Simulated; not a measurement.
{"formula": "Sr2TiSnO6", "space_group": "C2/m", "property": "quasiparticle band gap", "method": {"name": "G₀W₀ from r²SCAN with the DFT code's correction for the incomplete basis, without phonons or spin–orbit coupling, but for the values that name the coupling", "program": "The DFT code, with the basis correction from", "known_error": "In our tests on 28 compounds of Ti, V or Cr, G₀W₀ from r²SCAN with the basis correction and the self-energy's diagonal alone missed 9 measured band gaps by 0.3 eV on average (by 6% in the median) and by 0.9 at worst, and was too wide in 7 and too narrow in 2. It lay from 0.27 eV below to 2.61 eV above the 19 measured optical gaps, which excitons can lower, and differed from them by 32% in the median. Spin–orbit coupling was included in 24 of those tests."}, "notes": ["For the gap with spin–orbit coupling, each band edge is moved as the coupling moves it in r²SCAN.", "Excitons absorb light below this gap: by some tens of meV in a covalent semiconductor, by up to several tenths of an eV in an oxide, and by 1 to 4 eV where molecular ions or separate groups, such as NO₂⁻ or VO₄³⁻, hold them.", "Coordinates of k are in the reciprocal axes of the conventional cell."], "values": {"band_gap_eV": 5.06, "gap_type": "direct, or nearly so", "valence_top_at": "zone-boundary point k = (1, 0, 0)", "conduction_bottom_at": "zone-boundary point k = (1, 0, 0)", "least_direct_gap_eV": 5.06, "numerical_error_eV": 0.25, "quasiparticle_weight_at_valence_top": 0.75, "quasiparticle_weight_at_conduction_bottom": 0.77, "gap_between_the_same_states_in_r²SCAN_eV": 3.57, "gap_between_the_same_states_with_bare_exchange_eV": 15.5, "band_gap_with_spin_orbit_eV": 5.06, "least_direct_gap_with_spin_orbit_eV": 5.06}, "structure": {"cell": {"a": 9.726, "b": 5.62, "c": 5.651, "beta": 125.44}, "sites": [["Sr", "4i", 0.2502, 0, 0.7534], ["Ti", "2a", 0, 0, 0], ["Sn", "2d", 0, 0.5, 0.5], ["O", "4i", 0.2442, 0, 0.2974], ["O", "8j", 0.0279, 0.2447, 0.7839]], "relaxed_in": "r²SCAN", "starting_structure": "a calculated one from the Alexandria database"}, "ground_state": {"method": "r²SCAN", "program": "dft", "energy_above_hull_meV_per_atom": 8, "band_gap_eV": 3.56, "band_gap_with_spin_orbit_eV": 3.56, "magnetic_order": "none"}, "notes_on_the_results": {"notes": ["Other k-points, in another valley or along a flat band, lie so near an edge in energy that whether the gap is direct is too close to tell. Taken at face value, the valence band is about as high at Γ as at the zone-boundary point k = (1, 0, 0).", "On 64 k-points, with the screening and the empty bands cut off at 100 eV, G₀W₀'s gap is an unconverged 5.17 eV between the final edge states. Extrapolating the mesh, from 16 and 64 points, changes that by 0.00 eV. The DFT code's own correction for the incomplete basis, taken from two further runs on that finer mesh, one without it and one with it and with the program's own choice of bands and screening cutoff, changes it by −0.11 eV. The numerical error is about ±0.25 eV, mostly from the basis. The basis's share of that error isn't measured for this crystal, but is taken as 40% of the correction, and at least 0.25 eV.", "The compact d levels of Ti converge very slowly with the basis in GW, so where they form a band edge, the gap rests on the DFT code's correction for that basis, and may be off by a few tenths of an eV. Its accuracy isn't established for Ti, where the error may be larger.", "Spin–orbit coupling changes r²SCAN's gap by under 0.02 eV.", "As is usual, this G₀W₀ takes only the self-energy's diagonal, and linearises the quasiparticle equation. The weights Z are from the runs without the basis correction.", "The DFT code gives the quasiparticle levels and their correction for the basis, and our own scripts extrapolate them in k-points and interpolate them onto a denser mesh of k-points."]}, "run_times": {"this_property": ["G₀W₀@r²SCAN quasiparticle energies with their ground state (10 atoms, 16 k-points, 327 bands, 100 eV screening cutoff): 16 s on 4 vCPUs (Intel Xeon).", "G₀W₀@r²SCAN quasiparticle energies with their ground state (10 atoms, 4×4×4 k-mesh, 327 bands, 100 eV screening cutoff): 21 s on 16 vCPUs (Intel Xeon).", "r²SCAN single point with band energies, 2 runs (10 atoms, 4×4×4 k-mesh): 6 s (bands at 1 k-point) and 8 s (bands at 14 k-points) on 4 vCPUs.", "G₀W₀@r²SCAN quasiparticle energies without the basis correction, with their ground state (10 atoms, 4×4×4 k-mesh, 327 bands, 100 eV screening cutoff): 49 s on 4 vCPUs (Intel Xeon).", "G₀W₀@r²SCAN quasiparticle energies with the basis correction, with their ground state (10 atoms, 4×4×4 k-mesh, 228 bands, 100 eV screening cutoff): 45 s on 4 vCPUs (Intel Xeon).", "r²SCAN+SOC single point with band energies (10 atoms, 4×4×4 k-mesh, with a search for the band edges over many further k-points): 13 s on 16 vCPUs (Intel Xeon).", "Together these used 17 vCPU-minutes."]}}